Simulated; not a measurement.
{"formula": "La2CuPtO6", "space_group": "P2_1/c", "property": "refractive index and optical absorption", "method": {"name": "r²SCAN by independent particles, moved to HSE06's gap, without excitons, local fields, phonons or spin–orbit coupling", "program": "dft", "known_error": "We have no test on magnets, and in our tests on 54 other crystals with direct gaps over 1.2 eV, it missed the refractive index measured below the gap by 3% on average."}, "notes": ["Spin–orbit coupling, which is left out, may change the gap and this spectrum.", "The onsets share the error of HSE06's gap. In our tests on nine magnetic oxides of copper, HSE06's gap was always wider than the measured one, by 1.4 eV on average.", "Coordinates of k are in the reciprocal axes of the conventional cell.", "The remaining notes are on the crystal's structure and ground state.", "r²SCAN binds monovalent Cu in oxides too weakly against divalent Cu and the metal, by about 0.1 eV for each Cu atom in our test against measurement. So it makes Cu₂O unstable against CuO and Cu, though the real one is stable.", "r²SCAN can choose the wrong magnetic order, or give one to a crystal that really has none."], "caution": "Some of these results are doubtful; see the notes after them.", "values": {"refractive_index_at_long_wavelengths": 2.49, "electronic_permittivity": 6.19, "refractive_index_at_589_nm": 2.82, "refractive_index_at_589_nm_by_polarisation": {"nearly perpendicular to the ab plane": 2.72, "at 7° from a": 2.83, "along b": 2.91}, "birefringence_at_long_wavelengths": 0.05, "birefringence_at_589_nm": 0.189, "abbe_number": null, "onset_of_direct_absorption_at_1_per_μm_eV": 2.24, "onset_above_band_gap_eV": 0.05, "onset_of_direct_absorption_at_10_per_μm_eV": 2.33, "direct_absorption_at_589_nm_per_μm": 0, "efficiency_of_an_ideal_solar_cell_0.5_μm_thick_by_direct_absorption_percent": 17.5}, "structure": {"cell": {"a": 5.624, "b": 5.861, "c": 9.457, "beta": 125.99}, "sites": [["La", "4e", 0.2634, 0.0595, 0.7499], ["Cu", "2a", 0, 0, 0], ["Pt", "2d", 0.5, 0, 0.5], ["O", "4e", 0.1533, 0.0263, 0.2449], ["O", "4e", 0.2514, 0.6966, 0.0449], ["O", "4e", 0.3532, 0.2108, 0.046]], "relaxed_in": "r²SCAN", "starting_structure": "a calculated one from the Alexandria database"}, "ground_state": {"method": "r²SCAN", "program": "dft", "energy_above_hull_meV_per_atom": 8, "magnetic_order": "ferromagnetic"}, "notes_on_the_results": {"notes": ["Every transition is moved up by 1.72 eV, which makes the least direct gap 2.21 eV, as in HSE06. That is also its band gap, to within 0.02 eV.", "The transition across r²SCAN's least direct gap, at the zone-boundary point k = (0.5, 0.5, −0.5), is forbidden or nearly so: its Kane energy 2|p|²/m is under 0.01 eV. No transition at that point up to 3.0 eV higher has a mean Kane energy of 1 eV.", "The polarisations' onsets lie close together: their spread, from where one reaches 1 per μm to where all do, is 0.03 eV.", "Up to 9 eV, the mean ε₂, smoothed by 0.1 eV, has peaks of 2.5 at 2.4 eV, 4.2 at 3.1 eV, 7.1 at 4.9 eV and 4.7 at 6.8 eV.", "The mean index doesn't rise from 656 nm to 486, where it is 2.70 and 2.68, so it has no Abbe number.", "Sunlight (AM1.5G) offers 10.8 mA/cm² above the band gap of 2.19 eV, of which a film 500 nm thick on a mirror, with no reflection at its front, absorbs 10.1. With only the radiative loss of a perfect absorber with that gap, a film's efficiency would be 17.5%. That is as uncertain as the absorption near the edge.", "The shift exceeds the gap that it corrects, so the strength of the absorption near the edge is uncertain. Where that absorption is strong, the index is uncertain too, even at long wavelengths. In a magnet one shift for all transitions is crude, and those within an ion's own shell, which colour many such crystals, are missing. If p, d or f levels of Pt form a band edge, spin–orbit coupling mixes them, which can brighten a weak or forbidden transition, though not one that parity forbids. r²SCAN misplaces the f levels of La, so the transitions from or to them are unreliable.", "The remaining notes are on the crystal's structure and ground state.", "The crystal lies 8 meV per atom above another structure of this formula, one built by analogy with a form of La₂CuSnO₆, in space group P2_1/m.", "Without a U, the gap in r²SCAN of a compound with moments on an open d shell can be several times too narrow."]}, "run_times": {"this_property": ["HSE06 single point with band energies (20 atoms, 36 k-points, bands at 8 k-points, spin-polarised): 63 s on 16 vCPUs (AMD EPYC).", "r²SCAN single point with independent-particle optics (20 atoms, 192 k-points, 211 bands, k·p interpolation between the k-points, spin-polarised): 1.7 min on 16 vCPUs (AMD EPYC).", "r²SCAN single point with independent-particle optics (20 atoms, 192 k-points, 1 k-point for the optics, 82 empty bands, spin-polarised): 64 s on 16 vCPUs (AMD EPYC).", "Together these used 61 vCPU-minutes."]}}